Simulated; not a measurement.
{"formula": "Mg5ZnSn4", "space_group": "P4/mmm", "property": "plasma frequency and Fermi velocity", "method": {"name": "r²SCAN", "program": "The DFT code and BoltzTraP2 26.3.1", "known_error": "In our tests on 28 metals, its plasma frequencies missed the measured ones by 13% in the median and were mostly too high, most of all in the magnets Fe and FeSn, at 1.7 and 2.6 times the measured."}, "notes": ["BoltzTraP2 interpolated the bands from 10952 irreducible k-points. The sums over the Fermi surface are at 300 K, without spin–orbit coupling. The plasma frequency is Drude's, unscreened. All electrons are taken to have one mean free path λ, which isn't calculated. Correlations that make electrons heavier are left out.", "The remaining notes are on the crystal's structure and ground state.", "r²SCAN puts grey tin, the reference for Sn, about 0.1 eV per atom too far below white tin, the metal (against the real difference in Mehl et al., arXiv:2010.07168). So a metal's formation energy can be about 0.1 eV too high for each Sn atom, as our fit to measured intermetallics also finds, with a wide scatter. That changes its energy above the hull only where elemental Sn is a competing phase."], "caution": "The crystal's structure or ground state is in some doubt; see the notes after the results.", "values": {"plasma_frequency_eV": 9.38, "rms_fermi_velocity_1e5_m_per_s": 13.7, "resistivity_times_mean_free_path_1e-16_ohm_m2": 7.95, "lowest_plasma_frequency_eV": 8.42, "highest_plasma_frequency_eV": 9.83, "resistivity_times_mean_free_path_along_best_axis_1e-16_ohm_m2": 7.33, "resistivity_times_mean_free_path_along_worst_axis_1e-16_ohm_m2": 9.57}, "structure": {"cell": {"a": 3.63, "c": 17.055}, "sites": [["Mg", "1a", 0, 0, 0], ["Mg", "2g", 0, 0, 0.2099], ["Mg", "2g", 0, 0, 0.4136], ["Zn", "1d", 0.5, 0.5, 0.5], ["Sn", "2h", 0.5, 0.5, 0.1045], ["Sn", "2h", 0.5, 0.5, 0.3135]], "relaxed_in": "r²SCAN", "starting_structure": "a calculated one from the Alexandria database"}, "ground_state": {"method": "r²SCAN", "program": "dft", "energy_above_hull_meV_per_atom": 167, "magnetic_order": "none"}, "notes_on_the_results": {"notes": ["The plasma frequency is 9.83 eV in the ab plane and 8.42 along c, with a root mean square of 9.38. On their own k-mesh, these sums have 0.40 states per eV and atom at the Fermi level.", "The resistivity times λ is 7.33 × 10⁻¹⁶ Ω m² in the ab plane and 9.57 along c, with a harmonic mean of 7.95.", "The remaining notes are on the crystal's structure and ground state.", "Started from a learned potential's guess instead, DFT relaxes the crystal into another form, with space group P4/mmm and 22.28 Å³ per atom, which is 32 meV per atom lower, and which the energy above the hull doesn't count."]}, "run_times": {"this_property": ["r²SCAN single point with band energies (10 atoms, 256 k-points, bands at 45 k-points): 25 s on 4 vCPUs (Intel Xeon).", "r²SCAN single point with band energies, 20 runs (10 atoms, 256 k-points): from 9 s (bands at 108 k-points) to 92 s (bands at 1,564 k-points) on 16 vCPUs, summing to 12 min.", "BoltzTraP2, band interpolation and Boltzmann transport, 5 runs (10 atoms, 13 bands): from 22 s (255 irreducible k-points) to 36 s (1,586 irreducible k-points) on 4 vCPUs (Intel Xeon), summing to 2.3 min.", "BoltzTraP2, band interpolation and Boltzmann transport, 2 runs (10 atoms, 13 bands): 2.2 min (4,158 irreducible k-points) and 10 min (10,952 irreducible k-points) on 32 vCPUs (AMD EPYC).", "Together these used 9.9 vCPU-hours."]}}